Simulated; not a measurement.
{"formula": "Cr3B4", "space_group": "Immm", "property": "Raman spectrum", "method": {"name": "harmonic modes at Γ, from force constants by displacements in r²SCAN", "program": "The DFT code, with our own scripts for the modes and their symmetries", "known_error": "In our tests on 8 metals, half of 23 measured Raman lines were met within 2.1%, but three were 13 to 15% off."}, "notes": ["Only a few kinds of bond are examined in naming a mode's motion, so it may also stretch others.", "The lines' areas aren't calculated.", "The magnetic order has less symmetry than the atoms, and the modes are averaged over its domains, so any splitting that it causes is left out.", "Scattering by magnons is left out.", "The k-points can move a metal's low modes far: in our tests a denser mesh raised one by half in one metal, and made a large imaginary one real in another.", "The remaining notes are on the crystal's structure and ground state.", "r²SCAN puts the magnetic metals Cr, Fe and Co too low in energy beside many of their compounds, so one that has been made can seem unstable, most of all where that element is among its competing phases.", "r²SCAN can give a metal moments that are too large, or that the real one lacks, and can choose the wrong order."], "caution": "Some of these results are doubtful; see the notes after them.", "values": {"lines_allowed_by_symmetry": 9, "strongest_line_cm-1": null, "strongest_line_percent_of_area": null, "strongest_line_efficiency_1e-9_per_cm_per_sr": null, "total_efficiency_1e-9_per_cm_per_sr": null, "lines": [{"frequency_cm-1": 232, "symmetry": "B3g", "kinetic_energy_and_motion": "Cr 86%"}, {"frequency_cm-1": 264, "symmetry": "B2g", "kinetic_energy_and_motion": "Cr 88%"}, {"frequency_cm-1": 325, "symmetry": "Ag", "kinetic_energy_and_motion": "Cr 99%"}, {"frequency_cm-1": 503, "symmetry": "B2g", "kinetic_energy_and_motion": "B 88%"}, {"frequency_cm-1": 539, "symmetry": "B3g", "kinetic_energy_and_motion": "B 86%"}, {"frequency_cm-1": 565, "symmetry": "Ag", "kinetic_energy_and_motion": "B 100%"}, {"frequency_cm-1": 572, "symmetry": "B3g", "kinetic_energy_and_motion": "B 100%"}, {"frequency_cm-1": 872, "symmetry": "B2g", "kinetic_energy_and_motion": "B 100%; stretches B–B"}, {"frequency_cm-1": 928, "symmetry": "Ag", "kinetic_energy_and_motion": "B 100%; stretches B–B"}], "optical_modes_by_where_symmetry_allows_them": {"Raman": "3Ag + 3B2g + 3B3g", "infrared": "3B1u + 3B2u + 3B3u"}}, "structure": {"cell": {"a": 2.913, "b": 3.066, "c": 12.849}, "sites": [["Cr", "2a", 0, 0, 0], ["Cr", "4j", 0.5, 0, 0.1853], ["B", "4i", 0, 0, 0.4337], ["B", "4j", 0.5, 0, 0.3592]], "relaxed_in": "r²SCAN", "starting_structure": "a measured one from the Crystallography Open Database"}, "ground_state": {"method": "r²SCAN", "program": "dft", "energy_above_hull_meV_per_atom": 11, "magnetic_order": "antiferromagnetic"}, "notes_on_the_results": {"notes": ["In r²SCAN the crystal has no gap, so any laser would be in resonance.", "A separate calculation of its harmonic spectrum, by frozen waves, found no imaginary mode at its own wavevectors.", "The remaining notes are on the crystal's structure and ground state.", "In its magnetic order, a distortion strains the crystal by up to 0.5%, which is averaged out in the structure that is given."]}, "run_times": {"this_property": ["r²SCAN finite-difference Γ-point phonons with their ground state (14 atoms, 756 k-points, spin-polarised): 29 min on 16 vCPUs (AMD EPYC)."]}}